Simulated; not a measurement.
{"formula": "La2BiO2", "space_group": "I4/mmm", "property": "plasma frequency and Fermi velocity", "method": {"name": "r²SCAN", "program": "The DFT code and BoltzTraP2 26.3.1", "known_error": "In our tests on 28 metals, its plasma frequencies missed the measured ones by 13% in the median and were mostly too high, most of all in the magnets Fe and FeSn, at 1.7 and 2.6 times the measured."}, "notes": ["BoltzTraP2 interpolated the bands from 1066 irreducible k-points. The sums over the Fermi surface are at 300 K, without spin–orbit coupling. The plasma frequency is Drude's, unscreened. All electrons are taken to have one mean free path λ, which isn't calculated. Correlations that make electrons heavier are left out."], "caution": "Some of these results are doubtful; see the notes after them.", "values": {"plasma_frequency_eV": 4.15, "rms_fermi_velocity_1e5_m_per_s": 10.1, "resistivity_times_mean_free_path_1e-16_ohm_m2": 28.7, "lowest_plasma_frequency_eV": 0.17, "highest_plasma_frequency_eV": 5.09, "resistivity_times_mean_free_path_along_best_axis_1e-16_ohm_m2": 19.1, "resistivity_times_mean_free_path_along_worst_axis_1e-16_ohm_m2": null}, "structure": {"cell": {"a": 4.078, "c": 14.244}, "sites": [["La", "4e", 0, 0, 0.3352], ["Bi", "2a", 0, 0, 0], ["O", "4d", 0, 0.5, 0.25]], "relaxed_in": "r²SCAN", "starting_structure": "a calculated one from the Materials Project"}, "ground_state": {"method": "r²SCAN", "program": "dft", "energy_above_hull_meV_per_atom": 0, "magnetic_order": "none"}, "notes_on_the_results": {"notes": ["The plasma frequency is 5.09 eV in the ab plane and 0.17 along c, with a root mean square of 4.15.", "The resistivity times λ is 19.1 × 10⁻¹⁶ Ω m² in the ab plane and 17000 along c, with a harmonic mean of 28.7. A product of over 999 isn't given as a value, since it is only rough, and the k-mesh's noise can make it far too low.", "These figures aren't quite converged: between the two densest k-meshes that were used, the lowest, the middle and the highest plasma frequency differ by 0.08, 0.01 and 0.01 eV.", "A plasma frequency under 0.2 eV may be mostly the k-mesh's noise."]}, "run_times": {"this_property": ["r²SCAN single point with band energies, 5 runs (5 atoms, 400 k-points): from 7 s (bands at 87 k-points) to 16 s (bands at 320 k-points) on 4 vCPUs (AMD EPYC), summing to 56 s.", "r²SCAN single point with band energies, 2 runs (5 atoms, 400 k-points): 10 s (bands at 525 k-points) and 25 s (bands at 1,066 k-points) on 16 vCPUs.", "BoltzTraP2, band interpolation and Boltzmann transport, 4 runs (5 atoms, 2 bands): from 4 s (161 irreducible k-points) to 9 s (1,066 irreducible k-points) on 4 vCPUs (AMD EPYC), summing to 24 s.", "Together these used 15 vCPU-minutes."]}}